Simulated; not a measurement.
{"formula": "Na2HfWO6", "space_group": "R-3", "property": "relaxed structure and formation energy", "method": {"name": "r²SCAN", "program": "dft", "known_error": "On oxides and halides in our tests, it missed measured formation enthalpies by 0.07 eV per atom and volumes by 1% on average. Its competing phases and elements may have used any of our builds. Put on one zero, their energies agreed within 0.13 meV per atom in nine of ten, but about one magnetic run in fifty ended in another state."}, "notes": ["A learned potential took the relaxation's first steps, and DFT finished it. No distortion of lower symmetry was looked for, except any that an order of spins or orbitals brings, so the crystal may be unstable against one.", "The values with spin–orbit coupling rest on a further run, with no atom moved. All the others leave it out.", "The hull is built from a list of measured and predicted phases of these elements, in the same method. Most of those were relaxed by a learned potential and then loosely by DFT, which in a few left the potential's cell as it was.", "In our tests the cohesive energies of 22 transition metals missed by 0.4 eV per atom on average, and a compound carries its elements' errors in proportion.", "Through its 9 O, Na shares faces with 1 Hf and 1 W, edges with 6 Na, 3 Hf and 3 W, and corners with 6 Na. Through its 6 O, Hf shares faces with 2 Na, edges with 6 Na, and corners with 6 W. Through its 6 O, W shares faces with 2 Na, edges with 6 Na, and corners with 6 Hf.", "The formation energy is relative to bcc Na, hcp Hf, bcc W and O₂ molecules.", "Our list of phases has no other structure of this formula, so none was compared.", "The gap in r²SCAN is typically 20 to 30% too narrow, by our tests.", "With spin–orbit coupling a gap in r²SCAN is usually too narrow, so it needn't be nearer the real one than the gap without."], "values": {"formation_energy_eV_per_atom": -2.744, "energy_above_hull_meV_per_atom": 34, "cohesive_energy_eV_per_atom": 6.1, "band_gap_eV": 2.91, "gap_is_direct": false, "least_direct_gap_eV": 2.93, "density_g_per_cm3": 7.0, "volume_Å3_per_atom": 11.97, "magnetic_order": "none", "formation_energy_with_spin_orbit_eV_per_atom": -2.737, "band_gap_with_spin_orbit_eV": 2.8, "least_direct_gap_with_spin_orbit_eV": 2.82, "dimensions_of_bonding": 3, "is_polar": false, "nearest_neighbours_Å": {"W–O": 1.92, "Hf–O": 2.07, "Na–O": 2.38}, "neighbours": {"Na": "9 O (3 at 2.38, 3 at 2.78 and 3 at 2.83 Å) [3 more O at 3.14 Å]", "Hf": "6 O at 2.07 Å [HfO₆ octahedron]", "W": "6 O at 1.92 Å [WO₆ octahedron]", "O": "1 W at 1.92 Å, 1 Hf at 2.07 Å (W–O–Hf 158°) and 3 Na (1 at 2.38, 1 at 2.78 and 1 at 2.83 Å)"}, "shortest_distances_of_other_pairs_Å": {"Na–Hf": 3.37, "Na–W": 3.39, "Na–Na": 3.89, "Hf–W": 3.91}, "lowest_mixture_of_other_formulas": [{"formula": "Na2WO4", "space_group": "Fd-3m", "share_of_atoms": 0.7, "formation_energy_eV_per_atom": -2.339, "structure_is_from": "the Materials Project"}, {"formula": "HfO2", "space_group": "P2_1/c", "share_of_atoms": 0.3, "formation_energy_eV_per_atom": -3.802, "structure_is_from": "the Materials Project"}], "energy_above_that_mixture_meV_per_atom": 34}, "structure": {"cell": {"a": 5.514, "c": 13.636}, "sites": [["Na", "6c", 0, 0, 0.2514], ["Hf", "3a", 0, 0, 0], ["W", "3b", 0, 0, 0.5], ["O", "18f", 0.0144, 0.4386, 0.2472]], "relaxed_in": "r²SCAN", "before_relaxation": {"source": "a calculated one, made by putting other elements into a structure from the Materials Project or the Crystallography Open Database and relaxing it with the learned potential PET-OMat", "space_group": "R-3", "cell": {"a": 5.578, "c": 13.805}, "sites": [["Na", "6c", 0, 0, 0.2508], ["Hf", "3a", 0, 0, 0], ["W", "3b", 0, 0, 0.5], ["O", "18f", 0.0117, 0.4414, 0.2476]]}}, "notes_on_the_results": {"notes": ["No moments survive from a start with parallel spins.", "The band gap is indirect, from a point near k = (0, 0.19, 0.11) to the zone-boundary point k = (0, 0.5, 1). The least direct gap lies at the zone-boundary point k = (0, 0.5, 1). Here k is in the reciprocal axes of the conventional cell."]}, "run_times": {"relaxation_and_ground_state": ["r²SCAN single point, 3 runs (10 atoms): from 6 s (4×4×4 k-mesh) to 10 s (4×4×4 k-mesh, spin-polarised) on 4 vCPUs (Intel Xeon), summing to 24 s.", "r²SCAN relaxation (10 atoms, 4×4×4 k-mesh, 5 steps): 7 s on 4 vCPUs (Intel Xeon 6975P-C).", "r²SCAN single point with band energies, 3 runs (10 atoms, 4×4×4 k-mesh): from 8 s (bands at 19 k-points) to 12 s (bands at 90 k-points) on 4 vCPUs (Intel Xeon), summing to 29 s.", "r²SCAN+SOC single point with band energies, 2 runs (10 atoms, 4×4×4 k-mesh): 11 s (bands at 9 k-points) and 11 s (with a search for the band edges over many further k-points) on 4 vCPUs (Intel Xeon 6975P-C).", "Together these used 5.5 vCPU-minutes."]}}